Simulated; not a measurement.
{"formula": "TaV3Se8", "space_group": "R-3m", "property": "relaxed structure and formation energy", "method": {"name": "r²SCAN+rVV10", "program": "dft", "known_error": "On layered crystals in our tests, it missed measured formation enthalpies by 0.08 eV per atom and volumes by 1.9% on average. Its competing phases and elements may have used any of our builds. Put on one zero, their energies agreed within 0.13 meV per atom in nine of ten, but about one magnetic run in fifty ended in another state."}, "notes": ["A learned potential took the relaxation's first steps, and DFT finished it. No distortion of lower symmetry was looked for, except any that an order of spins or orbitals brings, so the crystal may be unstable against one.", "The values with spin–orbit coupling rest on a further run, with no atom moved and the spins started along c. All the others leave it out.", "The hull is built from a list of measured and predicted phases of these elements, in the same method. Most of those were relaxed by a learned potential and then loosely by DFT, which in a few left the potential's cell as it was.", "In our tests the cohesive energies of 22 transition metals missed by 0.4 eV per atom on average, and a compound carries its elements' errors in proportion.", "The states at the Fermi level are averaged over about 0.1 eV.", "A label such as Se1 counts that element's sites, in the structure's order.", "The formation energy is relative to bcc Ta, bcc V and trigonal Se.", "Our list of phases has no other structure of this formula, so none was compared.", "Without a U, r²SCAN+rVV10 can turn an insulating sulfide or selenide with moments into a metal, as r²SCAN did GaV₄S₈ in our tests, though most such metals had no gap in HSE06 either.", "r²SCAN+rVV10 can give a metal moments that are too large, or that the real one lacks, and can choose the wrong order."], "caution": "Some of these results are doubtful; see the notes after them.", "values": {"formation_energy_eV_per_atom": -0.878, "energy_above_hull_meV_per_atom": 17, "cohesive_energy_eV_per_atom": 4.61, "band_gap_eV": 0.0, "states_at_fermi_level_per_eV_per_atom": 0.37, "unenhanced_sommerfeld_coefficient_mJ_per_K2_per_mol_of_atoms": 0.88, "density_g_per_cm3": 6.13, "volume_Å3_per_atom": 21.78, "magnetic_order": "ferromagnetic", "kind_of_order_is_decided_in_this_method": false, "net_moment_μB_per_formula_unit": 4.11, "formation_energy_with_spin_orbit_eV_per_atom": -0.878, "band_gap_with_spin_orbit_eV": 0.0, "states_at_fermi_level_with_spin_orbit_per_eV_per_atom": 0.39, "dimensions_of_bonding": 2, "is_polar": false, "nearest_neighbours_Å": {"V–Se": 2.51, "Ta–Se": 2.56}, "neighbours": {"Ta": "6 Se at 2.56 Å [TaSe₆ octahedron, angles 87 to 93°]", "V": "6 Se (2 at 2.51 and 4 at 2.52 Å) [VSe₆ octahedron, angles 85 to 95°]", "Se1": "3 V at 2.51 Å", "Se2": "2 V at 2.52 Å and 1 Ta at 2.56 Å"}, "shortest_distances_of_other_pairs_Å": {"Ta–V": 3.46, "V–V": 3.46}, "lowest_mixture_of_other_formulas": [{"formula": "V5Se8", "space_group": "C2/m", "share_of_atoms": 0.635, "formation_energy_eV_per_atom": -0.987, "structure_is_from": "the Materials Project"}, {"formula": "TaSe3", "space_group": "P2_1/m", "share_of_atoms": 0.333, "formation_energy_eV_per_atom": -0.762, "structure_is_from": "the Materials Project"}, {"formula": "V2Se9", "space_group": "C2/c", "share_of_atoms": 0.032, "formation_energy_eV_per_atom": -0.471, "structure_is_from": "the Materials Project"}], "energy_above_that_mixture_meV_per_atom": 17}, "structure": {"cell": {"a": 6.917, "c": 18.927}, "sites": [["Ta", "3a", 0, 0, 0], ["V", "9e", 0.5, 0, 0], ["Se", "6c", 0, 0, 0.2533], ["Se", "18h", 0.1642, 0.8358, 0.5841]], "relaxed_in": "r²SCAN+rVV10", "before_relaxation": {"source": "a calculated one from the Alexandria database", "space_group": "R-3m", "cell": {"a": 6.825, "c": 20.764}, "sites": [["Ta", "3a", 0, 0, 0], ["V", "9e", 0.5, 0, 0], ["Se", "6c", 0, 0, 0.2586], ["Se", "18h", 0.1625, 0.8375, 0.5894]]}}, "notes_on_the_results": {"notes": ["Through its 6 Se, Ta shares edges with 6 V. Through its 6 Se, V shares edges with 2 Ta and 4 V.", "The strongest bonds, judged by their lengths, form layers, and the shortest contact between those is Se–Se at 3.74 Å.", "The magnetic order is undecided, since the lowest states are too close to rank with confidence."]}, "run_times": {"relaxation_and_ground_state": ["The learned potential PET-OMat, first guess at the structure, which DFT may not use (12 atoms): 8 s on 4 vCPUs (AMD EPYC).", "r²SCAN+rVV10 single point, 2 runs (12 atoms): 16 s (6×6×6 k-mesh, light settings) and 17 s (50 k-points, spin-polarised) on 4 vCPUs (Intel Xeon).", "r²SCAN+rVV10 single point, 15 runs (spin-polarised, light settings): from 9 s (12 atoms, 6×6×6 k-mesh) to 80 s (48 atoms, 64 k-points) on 16 vCPUs, summing to 6.8 min.", "r²SCAN+rVV10 relaxation, 9 runs (spin-polarised): from 12 s (12 atoms, 196 k-points, 2 steps) to 3.8 min (48 atoms, 48 k-points, 10 steps) on 16 vCPUs (AMD EPYC), summing to 12 min.", "r²SCAN+rVV10 single point with band energies (12 atoms, 8×8×8 k-mesh, bands at 94 k-points, spin-polarised): 31 s on 16 vCPUs (AMD EPYC).", "r²SCAN+rVV10 single point with density of states (12 atoms, 108 k-points, 864-point k-mesh for the density of states, spin-polarised): 21 s on 16 vCPUs (AMD EPYC).", "r²SCAN+rVV10+SOC single point with density of states (12 atoms, 108 k-points, 864-point k-mesh for the density of states): 38 s on 16 vCPUs (AMD EPYC).", "Together these used 5.4 vCPU-hours."]}}